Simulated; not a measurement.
{"formula": "CsGeBr3", "space_group": "R3m", "property": "relaxed structure and ground state", "method": {"name": "PBEsol", "program": "dft", "in_general": "The crystal is relaxed with density functional theory in a plane-wave PAW code, using PBEsol, a GGA functional, with spin. DFT starts from a learned potential's guess (PET-MAD or PET-OMat) where that lies near the starting structure, and from the starting structure too where the guess goes far. A few collinear magnetic orders are tried wherever a moment survives, and the relaxation keeps the starting symmetry unless such an order lowers it. All this is at 0 K, for perfectly ordered crystals, without zero-point energy, spin–orbit coupling, a Hubbard U or long-range dispersion forces."}, "structure": {"cell": {"a": 7.767, "c": 9.661}, "sites": [["Cs", "3a", 0, 0, 0], ["Ge", "3a", 0, 0, 0.4822], ["Br", "9b", 0.163, 0.837, 0.3396]], "relaxed_in": "PBEsol", "starting_structure": "a calculated one from the Materials Project", "before_relaxation": {"space_group": "R3m", "cell": {"a": 7.939, "c": 10.005}, "sites": [["Cs", "3a", 0, 0, 0], ["Ge", "3a", 0, 0, 0.4758], ["Br", "9b", 0.1589, 0.8411, 0.3452]]}}, "values": {"volume_Å3_per_atom": 33.65, "density_g_per_cm3": 4.39, "formation_energy_eV_per_atom": -1.124, "band_gap_eV": 0.62, "least_direct_gap_eV": 0.62, "magnetic_order": "none"}, "notes_on_the_results": {"notes": ["Relaxed CsGeBr₃: space group R3m, 5 atoms in the primitive cell, 33.65 Å³ per atom, 4.39 g/cm³", "Neighbours: Cs has 12 Br (6 at 3.88, 3 at 3.90 and 3 at 3.95 Å) [CsBr₁₂ cuboctahedron]. Ge has 6 Br (3 at 2.59 and 3 at 2.94 Å). Br has 2 Ge at 2.59 and 2.94 Å (173° apart) and 4 Cs (2 at 3.88, 1 at 3.90 and 1 at 3.95 Å).", "Formation energy: −1.124 eV per atom, from bcc Cs (space group Im-3m), Ge (space group Fd-3m) and solid Br₂ (space group Cmce).", "Magnetism: no moments survive from a start with parallel spins.", "Band gap (PBEsol): 0.62 eV, direct, at the zone-boundary point k = (0, 0, 1.5). Here k is in the reciprocal axes of the conventional cell."]}, "run_times": {"this_calculation": ["PBEsol single point, 2 runs (5 atoms): 4 s (256 k-points) and 5 s (54 k-points, spin-polarised) on 4 vCPUs (AMD EPYC).", "PBEsol relaxation, 2 runs (5 atoms, 7 steps): 7 s (54 k-points) and 11 s (108 k-points) on 4 vCPUs (AMD EPYC).", "PBEsol single point with band energies, 2 runs (5 atoms, 128 k-points): 5 s (bands at 3 k-points) and 9 s (bands at 100 k-points) on 4 vCPUs (AMD EPYC).", "Together these used 2.7 vCPU-minutes."]}}